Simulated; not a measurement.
{"formula": "DyAgSe2", "space_group": "I4_1md", "property": "surface energy and band edges", "of": {"face": "(2 1 1)", "terminations": ["AgSe, with DySe at 0.57 Å beneath it as cut", "Ag, with Se at 0.14 Å beneath it as cut"]}, "method": {"name": "r²SCAN on a slab", "program": "our DFT code"}, "notes": ["The cut breaks 8.8 Ag–Se (2.84 to 2.91 Å) and 7.5 Dy–Se (2.83 to 2.84 Å) bonds per nm², for the two new faces together.", "The slab's two sides differ, so its energy and stress are their means, and any pair of numbers is in the order of the terminations.", "The slab is bare and stoichiometric. A learned potential (PET-OMat) chose its cut.", "The remaining notes are on the crystal's structure and ground state.", "A real form can lie above another if it is made at high pressure or temperature. DFT can also misrank two forms, as r²SCAN puts rutile above anatase, and hcp Co above bcc.", "Dy is calculated as trivalent, with its 4f electrons held in the core, so their moment and levels are left out. Its PAW file is pslibrary's, regenerated with an added f projector that was set by agreement with VASP.", "r²SCAN puts Cu's and Ag's filled d levels too high, so such a compound's gap is typically 0.6 to 1.1 eV too narrow, and can close."], "caution": "Some of these results are doubtful; see the notes after them.", "values": {"mean_surface_energy_J_per_m2": null, "ionisation_energy_eV": null, "electron_affinity_eV": null}, "structure": {"cell": {"a": 5.655, "c": 12.314}, "sites": [["Ag", "4a", 0, 0, 0], ["Dy", "4a", 0, 0, 0.4644], ["Se", "4a", 0, 0, 0.2303], ["Se", "4a", 0, 0, 0.6951]], "relaxed_in": "r²SCAN", "starting_structure": "a calculated one from the Materials Project", "slab": {"atoms": 64, "thickness_A": 19.8, "surface_cell": {"a": 7.34, "b": 10.86, "gamma": 85.7}}}, "ground_state": {"method": "r²SCAN", "program": "our DFT code", "energy_above_hull_meV_per_atom": 37, "magnetic_order_without_4f_moments": "none"}, "notes_on_the_results": {"notes": ["As cut, the slab has an electric field inside, from a polar cut or from charge that passes between its sides, and it wasn't relaxed. Another termination of this face needn't have one. Such a field tilts a slab's levels, and makes its energy depend on its thickness. So its figures are unreliable, and none is given as a value.", "The remaining notes are on the crystal's structure and ground state.", "The crystal lies 37 meV per atom above another structure of this formula, one built by analogy with a form of DyAgTe₂, in space group P-42_1m."], "on_the_method": {"known_error": "None applies, since it gives no value."}}, "run_times": {"this_property": ["The learned potential PET-OMat, first guess at the structure, which DFT may not use (8 atoms): 11 s on 4 vCPUs (AMD EPYC).", "The learned potential PET-OMat, screening and relaxations of candidate slabs, 5 runs (at most 128 atoms): from 53 s (1 face) to 7.2 min (13 faces) on 16 vCPUs, summing to 16 min.", "Our DFT code, r²SCAN single point, 16 runs: from 14 s (32 atoms, 16 k-points, cell with vacuum) to 13 min (48 atoms, 50 k-points, cell with vacuum) on 16 vCPUs, summing to 71 min.", "Our DFT code, r²SCAN single point, 10 runs: from 19 s (8 atoms, 80 k-points) to 4.9 min (8 atoms, 1,000 k-points) on 4 vCPUs (Intel Xeon), summing to 11 min.", "Our DFT code, r²SCAN relaxation in a fixed cell, 2 runs (6 k-points, cell with vacuum): 39 s (32 atoms, 6 steps) and 46 s (48 atoms, 8 steps) on 16 vCPUs.", "Our DFT code, r²SCAN single point with band energies (48 atoms, 8 k-points, bands at 18 k-points, cell with vacuum): 80 s on 16 vCPUs (AMD EPYC).", "Our DFT code, r²SCAN single point with band energies, 2 runs (8 atoms, bands at 1 k-point): 10 s (32 k-points) and 11 s (75 k-points) on 4 vCPUs (Intel Xeon).", "Our DFT code, HSE06 single point with band energies (8 atoms, 75 k-points, bands at 2 k-points): 45 s on 16 vCPUs (AMD EPYC).", "Our DFT code, HSE06 single point (32 atoms, 3 k-points, cell with vacuum): 6.8 min on 16 vCPUs (AMD EPYC).", "Together these used 27 vCPU-hours.", "These runs were for 8 cuts of its faces together."]}}